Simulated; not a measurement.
{"formula": "Mg4NiAg", "space_group": "P4/mmm", "property": "electric field gradients and quadrupole couplings", "method": {"name": "r²SCAN", "program": "our DFT code", "known_error": "In our tests on 74 crystals, 83 quadrupole couplings of various elements lay typically 10% from the measured ones, and within 25% four times in five, though small ones can be far off."}, "notes": ["The gradients are for atoms at rest. Vzz is the tensor's principal value of largest size. A coupling is the size of eQVzz/h, for the isotope's tabulated quadrupole moment Q (Stone, IAEA, INDC(NDS)-0833, 2021). A site's number counts its element's sites in the structure's order.", "The gradient at Ni is less sure than the known error says. In our repeats of gradients over 0.3 × 10²¹ V/m² that passed our other checks, our DFT code's and VASP's sizes differed by over a quarter at 17 of 48 sites of Ni and 12 of 44 of Ir, against 4% of all others."], "caution": "Some of these results are doubtful; see the notes after them.", "structure": {"cell": {"a": 3.2, "c": 10.462}, "sites": [["Mg", "2g", 0, 0, 0.338], ["Mg", "2h", 0.5, 0.5, 0.134], ["Ni", "1a", 0, 0, 0], ["Ag", "1d", 0.5, 0.5, 0.5]], "relaxed_in": "r²SCAN", "starting_structure": "a calculated one from the Alexandria database"}, "values": {"sites": {"Mg1": {"Vzz_1e21_V_per_m2": 0.24, "asymmetry": 0.0, "Vzz_axis": "along c", "isotope": "25Mg", "quadrupole_coupling_size_MHz": 1.17, "highest_NQR_line_MHz": 0.352}, "Mg2": {"Vzz_1e21_V_per_m2": 0.6, "asymmetry": 0.0, "Vzz_axis": "along c (towards a neighbouring Mg)", "isotope": "25Mg", "quadrupole_coupling_size_MHz": 2.9, "highest_NQR_line_MHz": 0.871}, "Ni": {"Vzz_1e21_V_per_m2": 0.65, "asymmetry": 0.0, "isotope": "61Ni", "quadrupole_coupling_size_MHz": 2.53, "highest_NQR_line_MHz": 1.26}, "Ag": {"Vzz_1e21_V_per_m2": 0.32, "asymmetry": 0.0}}}, "ground_state": {"method": "r²SCAN", "program": "our DFT code", "energy_above_hull_meV_per_atom": 41, "magnetic_order": "none"}, "notes_on_the_results": {"notes": ["At Ni and Ag, a coarser mesh of k-points may change the gradient by up to a quarter, or by 0.04 × 10²¹ V/m² where it is small."]}, "run_times": {"this_property": ["Our DFT code, r²SCAN single point with electric field gradients (6 atoms, 3,610 k-points): 11 s on 16 vCPUs (AMD EPYC).", "Our DFT code, r²SCAN single point with electric field gradients (6 atoms, 1,734 k-points): 18 s on 4 vCPUs (AMD EPYC).", "Together these used 4.1 vCPU-minutes."]}}